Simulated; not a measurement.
{"formula": "SrMg2ZnGe", "space_group": "I4mm", "property": "electric field gradients and quadrupole couplings", "method": {"name": "r²SCAN", "program": "dft", "known_error": "In our tests on 74 crystals, 83 quadrupole couplings of various elements lay typically 10% from the measured ones, and within 25% four times in five, though small ones can be far off."}, "notes": ["The gradients are for atoms at rest. Vzz is the tensor's principal value of largest size. A coupling is the size of eQVzz/h, for the isotope's tabulated quadrupole moment Q (Stone, IAEA, INDC(NDS)-0833, 2021)."], "caution": "Some of these results are doubtful; see the notes after them.", "values": {"sites": {"Sr": {"Vzz_1e21_V_per_m2": 3.24, "asymmetry": 0.0, "isotope": "87Sr", "quadrupole_coupling_size_MHz": 23.9, "highest_NQR_line_MHz": 3.98}, "Mg": {"Vzz_1e21_V_per_m2": 0.78, "asymmetry": 0.63, "isotope": "25Mg", "quadrupole_coupling_size_MHz": 3.77, "highest_NQR_line_MHz": 1.06}, "Zn": {"Vzz_1e21_V_per_m2": -4.42, "asymmetry": 0.0, "Vzz_axis": "along c (towards a neighbouring Ge)", "isotope": "67Zn", "quadrupole_coupling_size_MHz": 13.0, "highest_NQR_line_MHz": 3.91}, "Ge": {"Vzz_1e21_V_per_m2": 3.42, "asymmetry": 0.0, "isotope": "73Ge", "quadrupole_coupling_size_MHz": 16.2, "highest_NQR_line_MHz": 2.7}}}, "structure": {"cell": {"a": 4.439, "c": 11.889}, "sites": [["Sr", "2a", 0, 0, 0], ["Mg", "4b", 0, 0.5, 0.2411], ["Zn", "2a", 0, 0, 0.39], ["Ge", "2a", 0, 0, 0.6012]], "relaxed_in": "r²SCAN", "starting_structure": "a calculated one from the Open Quantum Materials Database"}, "ground_state": {"method": "r²SCAN", "program": "dft", "energy_above_hull_meV_per_atom": 30, "magnetic_order": "none"}, "notes_on_the_results": {"notes": ["At Sr, Mg and Ge, a coarser mesh of k-points may change the gradient by up to a quarter, or by 0.04 × 10²¹ V/m² where it is small."]}, "run_times": {"this_property": ["r²SCAN single point with electric field gradients (5 atoms, 4,000 k-points): 19 s on 16 vCPUs (AMD EPYC).", "r²SCAN single point with electric field gradients (5 atoms, 1,600 k-points): 23 s on 4 vCPUs (AMD EPYC).", "Together these used 6.6 vCPU-minutes."]}}